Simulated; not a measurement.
{"formula": "Sr(HSeO3)2", "space_group": "P-1", "property": "infrared spectrum", "method": {"name": "r²SCAN+rVV10, from the harmonic vibrations at Γ and the Born charges, with the response to a field in r²SCAN", "program": "dft", "known_error": "In our tests of r²SCAN on 200 measured infrared and Raman lines of 41 crystals, half of the frequencies were within 1.6% and nine in ten within 7%, soft ones worst, but no intensity was compared with a measurement."}, "notes": ["By symmetry, the optical modes are 33Ag, seen in Raman spectra alone; and 30Au, seen in infrared spectra alone.", "Only a few kinds of bond are examined in naming a mode's motion, so it may also stretch others.", "The lines are at their harmonic, transverse frequencies. Stability away from Γ wasn't calculated. Intensities are areas, averaged over directions and for a mole of the formula as it's written. A relative one has the largest as 100, and is null where symmetry forbids the line. Only the main shares of the kinetic energy are given.", "Harmonic stretches of bonds to H lie several per cent above the real ones.", "The remaining notes are on the crystal's structure and ground state.", "The gap in r²SCAN+rVV10 is typically 20 to 30% too narrow, by our tests."], "caution": "Some of these results are doubtful; see the notes after them.", "values": {"infrared_active_lines": 30, "strongest_line_cm-1": 3282, "its_intensity_km_per_mol": 2053, "total_intensity_km_per_mol": 8056, "highest_polar_longitudinal_frequency_cm-1": 3318, "lines": [{"frequency_cm-1": 66, "symmetry": "Ag", "relative_intensity": null, "raman_active": true, "kinetic_energy": "O 50%, Sr 31%, Se 18%"}, {"frequency_cm-1": 77, "symmetry": "Ag", "relative_intensity": null, "raman_active": true, "kinetic_energy": "Se 53%, O 32%, Sr 15%", "motion": "shifts HSeO₃ groups"}, {"frequency_cm-1": 82, "symmetry": "Ag", "relative_intensity": null, "raman_active": true, "kinetic_energy": "O 57%, Sr 23%, Se 19%"}, {"frequency_cm-1": 85, "symmetry": "Au", "relative_intensity": 1, "raman_active": false, "kinetic_energy": "Se 48%, O 43%"}, {"frequency_cm-1": 89, "symmetry": "Ag", "relative_intensity": null, "raman_active": true, "kinetic_energy": "Se 44%, O 31%, Sr 24%"}, {"frequency_cm-1": 91, "symmetry": "Au", "relative_intensity": 0, "raman_active": false, "kinetic_energy": "O 58%, Se 38%", "motion": "shifts HSeO₃ groups"}, {"frequency_cm-1": 102, "symmetry": "Ag", "relative_intensity": null, "raman_active": true, "kinetic_energy": "Se 51%, O 28%, Sr 21%", "motion": "shifts HSeO₃ groups"}, {"frequency_cm-1": 102, "symmetry": "Ag", "relative_intensity": null, "raman_active": true, "kinetic_energy": "Se 58%, O 31%", "motion": "shifts HSeO₃ groups"}, {"frequency_cm-1": 104, "symmetry": "Au", "relative_intensity": 2, "raman_active": false, "kinetic_energy": "O 52%, Se 30%, Sr 16%", "motion": "shifts HSeO₃ groups"}, {"frequency_cm-1": 114, "symmetry": "Au", "relative_intensity": 3, "raman_active": false, "kinetic_energy": "O 54%, Se 27%, Sr 17%"}, {"frequency_cm-1": 117, "symmetry": "Ag", "relative_intensity": null, "raman_active": true, "kinetic_energy": "Se 48%, O 44%", "motion": "shifts HSeO₃ groups"}, {"frequency_cm-1": 124, "symmetry": "Ag", "relative_intensity": null, "raman_active": true, "kinetic_energy": "O 50%, Se 37%"}, {"frequency_cm-1": 125, "symmetry": "Au", "relative_intensity": 0, "raman_active": false, "kinetic_energy": "O 59%, Se 27%", "motion": "turns HSeO₃ groups"}, {"frequency_cm-1": 138, "symmetry": "Ag", "relative_intensity": null, "raman_active": true, "kinetic_energy": "O 66%, Se 24%", "motion": "turns HSeO₃ groups"}, {"frequency_cm-1": 141, "symmetry": "Au", "relative_intensity": 0, "raman_active": false, "kinetic_energy": "Sr 35%, Se 33%, O 31%"}, {"frequency_cm-1": 155, "symmetry": "Ag", "relative_intensity": null, "raman_active": true, "kinetic_energy": "O 74%, Sr 18%", "motion": "turns HSeO₃ groups"}, {"frequency_cm-1": 159, "symmetry": "Au", "relative_intensity": 3, "raman_active": false, "kinetic_energy": "O 50%, Sr 37%"}, {"frequency_cm-1": 164, "symmetry": "Au", "relative_intensity": 1, "raman_active": false, "kinetic_energy": "O 72%, Se 19%", "motion": "turns HSeO₃ groups"}, {"frequency_cm-1": 165, "symmetry": "Ag", "relative_intensity": null, "raman_active": true, "kinetic_energy": "O 42%, Sr 36%, Se 22%"}, {"frequency_cm-1": 170, "symmetry": "Au", "relative_intensity": 2, "raman_active": false, "kinetic_energy": "O 44%, Sr 39%, Se 16%"}, {"frequency_cm-1": 182, "symmetry": "Ag", "relative_intensity": null, "raman_active": true, "kinetic_energy": "Sr 57%, O 28%"}, {"frequency_cm-1": 190, "symmetry": "Ag", "relative_intensity": null, "raman_active": true, "kinetic_energy": "O 58%, Se 23%, Sr 17%"}, {"frequency_cm-1": 192, "symmetry": "Au", "relative_intensity": 5, "raman_active": false, "kinetic_energy": "O 48%, Sr 28%, Se 22%"}, {"frequency_cm-1": 209, "symmetry": "Ag", "relative_intensity": null, "raman_active": true, "kinetic_energy": "O 74%", "motion": "turns HSeO₃ groups"}, {"frequency_cm-1": 212, "symmetry": "Au", "relative_intensity": 0, "raman_active": false, "kinetic_energy": "O 90%", "motion": "turns HSeO₃ groups"}, {"frequency_cm-1": 231, "symmetry": "Ag", "relative_intensity": null, "raman_active": true, "kinetic_energy": "O 87%", "motion": "turns HSeO₃ groups"}, {"frequency_cm-1": 239, "symmetry": "Au", "relative_intensity": 3, "raman_active": false, "kinetic_energy": "O 71%", "motion": "turns HSeO₃ groups"}, {"frequency_cm-1": 319, "symmetry": "Au", "relative_intensity": 1, "raman_active": false, "kinetic_energy": "O 87%", "motion": "bends HSeO₃ groups"}, {"frequency_cm-1": 337, "symmetry": "Ag", "relative_intensity": null, "raman_active": true, "kinetic_energy": "O 85%", "motion": "bends HSeO₃ groups"}, {"frequency_cm-1": 351, "symmetry": "Ag", "relative_intensity": null, "raman_active": true, "kinetic_energy": "O 85%", "motion": "bends HSeO₃ groups"}, {"frequency_cm-1": 356, "symmetry": "Au", "relative_intensity": 11, "raman_active": false, "kinetic_energy": "O 86%", "motion": "bends HSeO₃ groups"}, {"frequency_cm-1": 364, "symmetry": "Ag", "relative_intensity": null, "raman_active": true, "kinetic_energy": "O 88%", "motion": "bends HSeO₃ groups"}, {"frequency_cm-1": 366, "symmetry": "Au", "relative_intensity": 2, "raman_active": false, "kinetic_energy": "O 88%", "motion": "bends HSeO₃ groups"}, {"frequency_cm-1": 370, "symmetry": "Ag", "relative_intensity": null, "raman_active": true, "kinetic_energy": "O 89%", "motion": "bends HSeO₃ groups"}, {"frequency_cm-1": 389, "symmetry": "Au", "relative_intensity": 2, "raman_active": false, "kinetic_energy": "O 85%", "motion": "bends HSeO₃ groups"}, {"frequency_cm-1": 416, "symmetry": "Au", "relative_intensity": 13, "raman_active": false, "kinetic_energy": "O 79%, Se 19%", "motion": "bends HSeO₃ groups"}, {"frequency_cm-1": 429, "symmetry": "Ag", "relative_intensity": null, "raman_active": true, "kinetic_energy": "O 80%, Se 18%", "motion": "bends HSeO₃ groups"}, {"frequency_cm-1": 438, "symmetry": "Ag", "relative_intensity": null, "raman_active": true, "kinetic_energy": "O 83%, Se 16%", "motion": "bends HSeO₃ groups"}, {"frequency_cm-1": 448, "symmetry": "Au", "relative_intensity": 2, "raman_active": false, "kinetic_energy": "O 84%", "motion": "bends HSeO₃ groups"}, {"frequency_cm-1": 585, "symmetry": "Ag", "relative_intensity": null, "raman_active": true, "kinetic_energy": "O 78%, Se 17%", "motion": "stretches Se–O"}, {"frequency_cm-1": 590, "symmetry": "Au", "relative_intensity": 16, "raman_active": false, "kinetic_energy": "O 81%, Se 16%", "motion": "stretches Se–O"}, {"frequency_cm-1": 606, "symmetry": "Au", "relative_intensity": 12, "raman_active": false, "kinetic_energy": "O 78%, Se 16%", "motion": "stretches Se–O"}, {"frequency_cm-1": 618, "symmetry": "Ag", "relative_intensity": null, "raman_active": true, "kinetic_energy": "O 82%, Se 15%", "motion": "stretches Se–O"}, {"frequency_cm-1": 671, "symmetry": "Au", "relative_intensity": 16, "raman_active": false, "kinetic_energy": "H 83%", "motion": "bends HSeO₃ groups"}, {"frequency_cm-1": 711, "symmetry": "Ag", "relative_intensity": null, "raman_active": true, "kinetic_energy": "H 71%, O 25%", "motion": "bends HSeO₃ groups"}, {"frequency_cm-1": 742, "symmetry": "Au", "relative_intensity": 5, "raman_active": false, "kinetic_energy": "H 74%, O 21%", "motion": "bends HSeO₃ groups"}, {"frequency_cm-1": 747, "symmetry": "Ag", "relative_intensity": null, "raman_active": true, "kinetic_energy": "H 89%", "motion": "bends HSeO₃ groups"}, {"frequency_cm-1": 774, "symmetry": "Ag", "relative_intensity": null, "raman_active": true, "kinetic_energy": "O 66%, H 21%", "motion": "stretches Se–O"}, {"frequency_cm-1": 777, "symmetry": "Au", "relative_intensity": 54, "raman_active": false, "kinetic_energy": "O 72%, Se 16%", "motion": "stretches Se–O antisymmetrically"}, {"frequency_cm-1": 811, "symmetry": "Au", "relative_intensity": 7, "raman_active": false, "kinetic_energy": "O 70%, Se 16%", "motion": "stretches Se–O antisymmetrically"}, {"frequency_cm-1": 826, "symmetry": "Ag", "relative_intensity": null, "raman_active": true, "kinetic_energy": "O 80%, Se 18%", "motion": "stretches Se–O antisymmetrically"}, {"frequency_cm-1": 856, "symmetry": "Au", "relative_intensity": 24, "raman_active": false, "kinetic_energy": "O 87%", "motion": "stretches Se–O"}, {"frequency_cm-1": 867, "symmetry": "Ag", "relative_intensity": null, "raman_active": true, "kinetic_energy": "O 87%", "motion": "stretches Se–O"}, {"frequency_cm-1": 873, "symmetry": "Au", "relative_intensity": 4, "raman_active": false, "kinetic_energy": "O 86%", "motion": "stretches Se–O symmetrically"}, {"frequency_cm-1": 885, "symmetry": "Ag", "relative_intensity": null, "raman_active": true, "kinetic_energy": "O 85%", "motion": "stretches Se–O"}, {"frequency_cm-1": 1193, "symmetry": "Au", "relative_intensity": 6, "raman_active": false, "kinetic_energy": "H 93%", "motion": "bends HSeO₃ groups"}, {"frequency_cm-1": 1211, "symmetry": "Ag", "relative_intensity": null, "raman_active": true, "kinetic_energy": "H 92%", "motion": "bends HSeO₃ groups"}, {"frequency_cm-1": 1255, "symmetry": "Ag", "relative_intensity": null, "raman_active": true, "kinetic_energy": "H 94%", "motion": "bends HSeO₃ groups"}, {"frequency_cm-1": 1255, "symmetry": "Au", "relative_intensity": 5, "raman_active": false, "kinetic_energy": "H 94%", "motion": "bends HSeO₃ groups"}, {"frequency_cm-1": 3145, "symmetry": "Au", "relative_intensity": 90, "raman_active": false, "kinetic_energy": "H 94%", "motion": "stretches O–H"}, {"frequency_cm-1": 3148, "symmetry": "Ag", "relative_intensity": null, "raman_active": true, "kinetic_energy": "H 94%", "motion": "stretches O–H"}, {"frequency_cm-1": 3242, "symmetry": "Ag", "relative_intensity": null, "raman_active": true, "kinetic_energy": "H 94%", "motion": "stretches O–H"}, {"frequency_cm-1": 3282, "symmetry": "Au", "relative_intensity": 100, "raman_active": false, "kinetic_energy": "H 94%", "motion": "stretches O–H"}]}, "structure": {"cell": {"a": 5.866, "b": 7.249, "c": 7.609, "alpha": 96.45, "beta": 104.37, "gamma": 106.39}, "sites": [["Sr", "2i", 0.166, 0.2817, 0.4469], ["H", "2i", 0.2461, 0.0359, 0.9465], ["H", "2i", 0.4385, 0.0454, 0.6909], ["Se", "2i", 0.1494, 0.7583, 0.2256], ["Se", "2i", 0.4272, 0.7013, 0.8617], ["O", "2i", 0.0516, 0.5579, 0.311], ["O", "2i", 0.0624, 0.9169, 0.3476], ["O", "2i", 0.2591, 0.1329, 0.0545], ["O", "2i", 0.2811, 0.8588, 0.7821], ["O", "2i", 0.4726, 0.5853, 0.6798], ["O", "2i", 0.4794, 0.8291, 0.3431]], "relaxed_in": "r²SCAN+rVV10", "starting_structure": "a calculated one from the Materials Project"}, "ground_state": {"method": "r²SCAN+rVV10", "program": "dft", "energy_above_hull_meV_per_atom": 0, "magnetic_order": "none"}, "notes_on_the_results": {"notes": ["The second strongest line, at 3145 cm⁻¹, is 90% as strong as the strongest, so a small error could make them change places.", "The Born charges, as means over directions and each element's atoms, are 2.67 for Sr, 0.69 for H, 2.49 for Se and −1.51 for O. A line's dipole needn't follow from the mean Born charges, since their principal values run from 0.20 to 1.48 for H, from 1.62 to 3.14 for Se and from −2.73 to −0.77 for O."]}, "run_times": {"this_property": ["r²SCAN+rVV10 finite-difference Γ-point phonons with their ground state (22 atoms, 36 k-points): 4.3 min on 16 vCPUs (AMD EPYC).", "r²SCAN DFPT permittivity and Born charges with their ground state (22 atoms, 36 k-points, further k-points of its own for the field's response): 15 s on 16 vCPUs (AMD EPYC).", "Together these used 73 vCPU-minutes."]}}